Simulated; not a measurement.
{"formula": "Sn(OH)Cl3·3H2O", "space_group": "P2_1/c", "property": "Mössbauer parameters", "of": {"nucleus": "119Sn"}, "method": {"name": "r²SCAN+rVV10", "program": "dft", "known_error": "In our tests its isomer shifts missed 27 measured ones by 0.12 mm/s on average, and its splittings were typically a quarter off, and too large for tin(II)."}, "notes": ["The parameters are for atoms at rest. Velocities are for the γ ray of 23.87 keV. The splitting has the sign of eQVzz, for the excited level's tabulated quadrupole moment Q of −132 mb (Stone, IAEA, INDC(NDS)-0833, 2021).", "The isomer shift is against CaSnO₃ or SnO₂, from the density at the nucleus by a straight line that is fitted to the measured shifts of 27 sites. How well it ranks similar crystals hasn't been tested.", "Spin–orbit coupling is left out, which can move the gradients at and beside Sn. In our tests it moved some heavy elements' by next to nothing, and Bi's in Bi₂Se₃ by over half.", "Where the asymmetry is near 1, the signs and Vzz's axis say little.", "The remaining notes are on the crystal's structure and ground state.", "In a crystal of molecules, the gap in r²SCAN+rVV10 was typically 35 to 45% narrower than by G₀W₀ in our tests."], "structure": {"cell": {"a": 9.455, "b": 6.357, "c": 15.33, "beta": 126.52}, "sites": [["Sn", "4e", 0.1792, 0.039, 0.0038], ["O", "4e", 0.0493, 0.6816, 0.5323], ["O", "4e", 0.1923, 0.5158, 0.1821], ["O", "4e", 0.3104, 0.1554, 0.1655], ["O", "4e", 0.353, 0.63, 0.8078], ["H", "4e", 0.1041, 0.6984, 0.0836], ["H", "4e", 0.1047, 0.0228, 0.6933], ["H", "4e", 0.2747, 0.6086, 0.2434], ["H", "4e", 0.2677, 0.2082, 0.6747], ["H", "4e", 0.2744, 0.5903, 0.826], ["H", "4e", 0.3293, 0.0535, 0.221], ["H", "4e", 0.4705, 0.6294, 0.8766], ["Cl", "4e", 0.0362, 0.5979, 0.3223], ["Cl", "4e", 0.2564, 0.1293, 0.4675], ["Cl", "4e", 0.442, 0.6523, 0.5779]], "relaxed_in": "r²SCAN+rVV10", "starting_structure": "a measured one from the Crystallography Open Database"}, "values": {"sites": {"Sn": {"isomer_shift_mm_per_s": 0.34, "quadrupole_splitting_mm_per_s": -0.39, "Vzz_1e21_V_per_m2": 4.26, "asymmetry": 0.85, "Vzz_axis": "towards a neighbouring O"}}}, "ground_state": {"method": "r²SCAN+rVV10", "program": "dft", "energy_above_hull_meV_per_atom": 4, "magnetic_order": "none"}, "notes_on_the_results": {"notes": ["By Löwdin's projections, Sn's valence shell holds 0.93 s and 1.60 p electrons, of which the p orbital along the axis of Vzz holds 0.53 electrons, and the two across it 0.53 each on average. These counts move charge from anions to cations, so they compare only between sites with like neighbours, and to about 0.03 electron. In our tests an imbalance of under 0.2 electron followed the gradient poorly. In a few test crystals an s electron was worth about +3.6 mm/s of shift, and a p electron −0.4."]}, "run_times": {"this_property": ["r²SCAN+rVV10 single point with electric field gradients (60 atoms, 48 k-points): 24 s on 16 vCPUs (Intel Xeon).", "r²SCAN+rVV10 single point (60 atoms, 48 k-points): 29 s on 16 vCPUs (Intel Xeon).", "Together these used 14 vCPU-minutes."]}}